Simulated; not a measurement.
{"formula": "PaVCo2H6", "space_group": "R-3m", "property": "orbital make-up of the electronic states", "method": {"name": "r²SCAN, with Löwdin's projections of the states", "program": "our DFT code", "known_error": "In our tests on 61 crystals, our DFT code and VASP agreed within 0.05 eV on a centre and 1 point on a share nine times in ten, but another choice of orbitals often changes a share by 10 to 60% of itself, and typically moves a centre by 0.1 eV, or by 0.3 for an early metal's d and 0.7 for a metal's p."}, "notes": ["Our DFT code projects the states on free atoms' orbitals, made orthogonal by Löwdin's method, and our own script averages over energy, so counts and shares are approximate.", "A shell's centre is the mean energy of the middle 80% of its filled states, over all its element's atoms, and its marks are the means around their 10% and 90% points. Its count includes its share of the bonds, so a formally empty shell has one too.", "Energies are from the Fermi level, and states are counted down to −12 eV, or −17 for Pa 6d and V 3d. A shell may have gaps between its marks, so its centre is a mean and needn't be a level. Weight in a distant band can pull a mark far out, and the centre too.", "In reality the 5f states of Pa are much changed by spin–orbit coupling and by correlation, which are left out, so their figures are only a rough guide.", "Densities of states are of both spins, and are converged to about 5%, except beside narrow peaks and in dips. Those at the Fermi level are averaged over about 0.1 eV, so beside a steep edge they take in its tail.", "The rest of the states lies in shells that aren't named, such as most elements' outer s, or in no orbital, as between the atoms. Most metals' empty p shells aren't projected on, so their neighbours' counts and shares take in part of that weight.", "The d shell of Pa is wide enough to take in part of the neighbours' states, so its weight in the filled states and at the Fermi level can be too high.", "The remaining notes are on the crystal's structure and ground state.", "Few compounds of Pa have been made, so a missing competing phase is likelier than usual.", "DFT can miss strong correlation in the 5f bands of protactinium, so the real states at the Fermi level may be quite different.", "r²SCAN can give a metal moments that are too large, or that the real one lacks, and can choose the wrong order."], "structure": {"cell": {"a": 4.318, "c": 14.578}, "sites": [["Pa", "3a", 0, 0, 0], ["V", "3b", 0, 0, 0.5], ["Co", "6c", 0, 0, 0.2038], ["H", "18h", 0.1553, 0.8447, 0.4001]], "relaxed_in": "r²SCAN", "starting_structure": "a calculated one from the Alexandria database"}, "values": {"filled_shells": {"Pa 6d": {"electrons_per_atom": 3.1, "centre_eV": -4.78, "lower_mark_eV": -8.0, "upper_mark_eV": -1.2}, "Pa 5f": {"electrons_per_atom": 1.8, "centre_eV": -1.85, "lower_mark_eV": -5.6, "upper_mark_eV": -0.2}, "V 3d": {"electrons_per_atom": 3.9, "centre_eV": -2.46, "lower_mark_eV": -6.1, "upper_mark_eV": -0.5}, "Co 3d": {"electrons_per_atom": 7.8, "centre_eV": -2.34, "lower_mark_eV": -4.7, "upper_mark_eV": -1.0}, "H 1s": {"electrons_per_atom": 1.1, "centre_eV": -6.29, "lower_mark_eV": -8.7, "upper_mark_eV": -3.1}}, "states_at_the_fermi_level_per_eV_per_atom": 0.21, "mean_states_per_eV_per_atom_in_ranges_from_the_fermi_level": {"−1.5 to 0 eV": 0.47, "−0.3 to 0 eV": 0.2, "0 to 0.3 eV": 0.39, "0 to 1.5 eV": 1.05}, "shares_at_the_fermi_level_percent": {"Pa 5f": 48, "V 3d": 25, "Co 3d": 15, "Pa 6d": 6, "H 1s": 2, "the rest": 4}, "states_at_the_fermi_level_per_eV_per_atom_of_its_element": {"Pa 6d": 0.12, "Pa 5f": 1.01, "V 3d": 0.53, "Co 3d": 0.15, "H 1s": 0.008}}, "ground_state": {"method": "r²SCAN", "program": "our DFT code", "energy_above_hull_meV_per_atom": 0, "magnetic_order": "ferromagnetic"}, "notes_on_the_results": {"notes": ["Within 1.5 eV of the Fermi level the density of states, per eV and atom and averaged over about 0.1 eV, is highest (2.11) at +1.00 eV. It stays above half of that from +0.68 to +1.28 eV. Within 1.5 eV of the Fermi level it is lowest (0.19) at −0.05 eV."]}, "run_times": {"this_property": ["Our DFT code, r²SCAN single point with density of states (10 atoms, 10×10×10 k-mesh, 18×18×18 k-mesh for the density of states, spin-polarised): 31 s on 16 vCPUs (Intel Xeon)."]}}